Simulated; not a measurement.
{"formula": "Cs2Cr(NO3)5", "space_group": "P3_221", "property": "electric field gradients and quadrupole couplings", "method": {"name": "r²SCAN+U (U = 1 eV on Cr)", "program": "dft", "known_error": "In our tests on 74 crystals, none a known magnet or with a U, 83 quadrupole couplings lay typically 10% from the measured ones, but small ones can be far off, and in four salts with nearly degenerate d orbitals Fe's Mössbauer splittings were mostly 1.6 to 3 times too large."}, "notes": ["The gradients are for atoms at rest. Vzz is the tensor's principal value of largest size. A coupling is the size of eQVzz/h, for the isotope's tabulated quadrupole moment Q (Stone, IAEA, INDC(NDS)-0833, 2021). A site's number counts its element's sites in the structure's order.", "The gradients are those of the magnetic state, whose order, uneven filling of the orbitals or slight distortion can give a site a gradient or an asymmetry that the structure's symmetry forbids. Where it makes a site's atoms differ, the largest is given. An NQR line leaves out the hyperfine field of that order, which would split it.", "The remaining notes are on the crystal's structure and ground state.", "In our tests on oxides, the gap in r²SCAN with a U missed measured ones by 0.5 eV on average, and was about as often too wide as too narrow.", "r²SCAN+U can choose the wrong magnetic order, or give one to a crystal that really has none."], "caution": "Some of these results are doubtful; see the notes after them.", "structure": {"cell": {"a": 11.135, "c": 10.034}, "sites": [["Cs", "3a", 0.2961, 0, "2/3"], ["Cs", "3b", 0.4625, 0, "1/6"], ["Cr", "3a", 0.6914, 0, "2/3"], ["N", "3a", 0.9114, 0, "2/3"], ["N", "6c", 0.0923, 0.7482, 0.057], ["N", "6c", 0.244, 0.6846, 0.4222], ["O", "3a", 0.0192, 0, "2/3"], ["O", "6c", 0.0313, 0.7019, 0.6349], ["O", "6c", 0.0886, 0.8921, 0.3976], ["O", "6c", 0.1101, 0.61, 0.4003], ["O", "6c", 0.1319, 0.771, 0.1821], ["O", "6c", 0.1881, 0.4865, 0.0906], ["O", "6c", 0.1829, 0.8063, 0.9729], ["O", "6c", 0.3053, 0.6208, 0.4399]], "relaxed_in": "r²SCAN+U (U = 1 eV on Cr)", "starting_structure": "a measured one from the Crystallography Open Database"}, "values": {"sites": {"Cs1": {"Vzz_1e21_V_per_m2": 4.55, "asymmetry": 0.86, "isotope": "133Cs", "quadrupole_coupling_size_MHz": 0.378, "highest_NQR_line_MHz": 0.074}, "Cs2": {"Vzz_1e21_V_per_m2": 4.19, "asymmetry": 0.69, "isotope": "133Cs", "quadrupole_coupling_size_MHz": 0.348, "highest_NQR_line_MHz": 0.071}, "Cr": {"Vzz_1e21_V_per_m2": 3.15, "asymmetry": 0.27, "isotope": "53Cr", "quadrupole_coupling_size_MHz": 11.4, "highest_NQR_line_MHz": 5.78}, "N1": {"Vzz_1e21_V_per_m2": 0.9, "asymmetry": 0.72, "Vzz_axis": "at 90° to its shortest bond (to O)", "isotope": "14N", "quadrupole_coupling_size_MHz": 0.444, "highest_NQR_line_MHz": 0.413}, "N2": {"Vzz_1e21_V_per_m2": 1.32, "asymmetry": 0.03, "Vzz_axis": "towards a neighbouring O", "isotope": "14N", "quadrupole_coupling_size_MHz": 0.651, "highest_NQR_line_MHz": 0.493}, "N3": {"Vzz_1e21_V_per_m2": 1.31, "asymmetry": 0.08, "Vzz_axis": "towards a neighbouring O", "isotope": "14N", "quadrupole_coupling_size_MHz": 0.649, "highest_NQR_line_MHz": 0.5}, "O1": {"Vzz_1e21_V_per_m2": -20.8, "asymmetry": 0.82, "isotope": "17O", "quadrupole_coupling_size_MHz": 12.9, "highest_NQR_line_MHz": 3.5}, "O2": {"Vzz_1e21_V_per_m2": 20.8, "asymmetry": 0.99, "isotope": "17O", "quadrupole_coupling_size_MHz": 12.9, "highest_NQR_line_MHz": 3.41}, "O3": {"Vzz_1e21_V_per_m2": 21.0, "asymmetry": 0.32, "isotope": "17O", "quadrupole_coupling_size_MHz": 13.0, "highest_NQR_line_MHz": 3.82}, "O4": {"Vzz_1e21_V_per_m2": 22.0, "asymmetry": 0.22, "isotope": "17O", "quadrupole_coupling_size_MHz": 13.6, "highest_NQR_line_MHz": 4.05}, "O5": {"Vzz_1e21_V_per_m2": 22.1, "asymmetry": 0.21, "isotope": "17O", "quadrupole_coupling_size_MHz": 13.7, "highest_NQR_line_MHz": 4.07}, "O6": {"Vzz_1e21_V_per_m2": 20.9, "asymmetry": 0.97, "isotope": "17O", "quadrupole_coupling_size_MHz": 12.9, "highest_NQR_line_MHz": 3.43}, "O7": {"Vzz_1e21_V_per_m2": -21.0, "asymmetry": 0.93, "isotope": "17O", "quadrupole_coupling_size_MHz": 13.0, "highest_NQR_line_MHz": 3.48}, "O8": {"Vzz_1e21_V_per_m2": -21.0, "asymmetry": 0.92, "isotope": "17O", "quadrupole_coupling_size_MHz": 13.0, "highest_NQR_line_MHz": 3.48}}}, "ground_state": {"method": "r²SCAN+U", "program": "dft", "energy_above_hull_meV_per_atom": 0, "magnetic_order": "ferromagnetic", "kind_of_order_is_decided_in_this_method": false}, "notes_on_the_results": {"notes": ["By Löwdin's projections, N1's p orbital along the axis of Vzz holds 0.98 electrons, and the two across it 1.07 each on average; N2's p orbital along the axis of Vzz holds 0.98 electrons, and the two across it 1.07 each on average; N3's p orbital along the axis of Vzz holds 0.98 electrons, and the two across it 1.07 each on average. These counts move charge from anions to cations, so they compare only between sites with like neighbours, and to about 0.03 electron. In our tests an imbalance of under 0.2 electron followed the gradient poorly.", "Where the asymmetry is near 1, Vzz's sign and axis say little.", "The remaining notes are on the crystal's structure and ground state.", "The magnetic order is undecided, since the lowest states are too close to rank with confidence.", "The gap depends on the order: in r²SCAN+U and on the same k-points, another state, with opposed spins and no net moment, has a gap that is 0.06 eV wider."]}, "run_times": {"this_property": ["r²SCAN+U single point with electric field gradients (69 atoms, 48 k-points, spin-polarised): 2.0 min on 16 vCPUs (AMD EPYC).", "r²SCAN+U single point (69 atoms, 48 k-points, spin-polarised): 2.9 min on 16 vCPUs (AMD EPYC).", "Together these used 80 vCPU-minutes."]}}